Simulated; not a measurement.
{"formula": "Ba5Sm8Mn4O21", "space_group": "I4/m", "property": "band gap", "method": {"name": "HSE06, without phonons or spin–orbit coupling", "program": "our DFT code", "known_error": "In our tests on eight chalcogenides of divalent manganese, HSE06 missed the measured gap by 0.3 eV on average, and was about 1 eV too narrow in the one oxide."}, "notes": ["Whether the gap is direct is judged in the zone of the magnetic cell, which is twice as large as the crystal's primitive cell and folds its bands.", "Real 4f levels can lie within the gap, and absorb light below it.", "Excitations within a partly filled d shell can absorb light far below this gap.", "The remaining notes are on the crystal's structure and ground state.", "Sm is calculated as trivalent, with its 4f electrons held in the core, so their moment and levels are left out. Its PAW file is pslibrary's, regenerated with an added f projector that was set by agreement with VASP.", "Sm's empty 4f level may really lie below the conduction band, and narrow the gap.", "r²SCAN+U can choose the wrong magnetic order, or give one to a crystal that really has none."], "structure": {"cell": {"a": 14.111, "c": 5.843}, "sites": [["Ba", "2a", 0, 0, 0], ["Ba", "8h", 0.1371, 0.4676, 0], ["Sm", "8h", 0.1687, 0.7529, 0], ["Sm", "8h", 0.3569, 0.5886, 0], ["Mn", "8h", 0.0402, 0.2514, 0], ["O", "2b", 0, 0, 0.5], ["O", "8h", 0.0341, 0.6245, 0], ["O", "16i", 0.047, 0.8213, 0.2487], ["O", "16i", 0.1477, 0.2594, 0.247]], "relaxed_in": "r²SCAN+U (U = 1.7 eV on Mn)", "starting_structure": "a measured one from the Crystallography Open Database"}, "values": {"band_gap_eV": 3.17, "gap_type": "direct", "least_direct_gap_eV": 3.17, "sizes_of_the_largest_moments_within_atomic_spheres_μB": {"Mn": 3.99}}, "ground_state": {"method": "r²SCAN+U", "program": "our DFT code", "energy_above_hull_meV_per_atom": 0, "band_gap_eV": 2.25, "magnetic_order_without_4f_moments": "antiferromagnetic"}, "run_times": {"this_property": ["Our DFT code, HSE06 single point with band energies (76 atoms, 6 k-points, bands at 3 k-points, spin-polarised): 67 min on 32 vCPUs (AMD EPYC)."]}}